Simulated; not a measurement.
{"formula": "SrYF5", "space_group": "C2/c", "property": "point defect", "of": {"defect": "Sr on Y's site"}, "method": {"name": "r²SCAN supercell at one k-point, searched from several starting structures in PBEsol, corrected for its size, and set against HSE06's band edges", "program": "VASP 6.6.1, with our DFT code for the band edges and the permittivity, and pydefect 0.10.1 for the correction"}, "notes": ["Charges from +1 to −1 were calculated, in a supercell of 56 atoms whose images lie 9.8 Å apart. There, at one mean-value k-point, away from Γ, VASP relaxed twelve defect structures with PBEsol, and then, with r²SCAN, the best at each charge that the defect held. A relaxation stops, often at its first step in the second functional, once it is predicted to gain under 4 meV more in the first or 8 meV in the second, and that gain is counted. One that runs out of steps may have up to 50 meV left. The size correction (after Kumagai and Oba) uses a static permittivity of 8 to 32 by axis.", "Each charge's spin was chosen at a k-point that splits degenerate levels, and in PBEsol unless another came close there, so a higher one may be the true one. Only the nearest neighbours are listed, so longer bonds may be left out. HSE06 often makes so wide a gap too narrow, by a few tenths of an eV or, in the widest, by over 2 eV, so levels may lie further from one edge or both than is given, and one just inside the true gap may be missed. The edges' error also passes into the formation energies of charged states, and of those with a shallow or localised carrier.", "The remaining notes are on the crystal's structure and ground state.", "The gap of a halide in r²SCAN is typically 25 to 35% too narrow, by our tests."], "caution": "Some of these results are doubtful; see the notes after them.", "values": {"host_band_gap_eV": 9.48, "stable_charges": [-1], "further_charges_may_be_stable": true, "transition_levels": [], "formation_energy_with_fermi_level_at_valence_band_top_eV": {"-1": 3.75}, "formation_energy_with_fermi_level_in_mid_gap_eV": -1.0, "growth_for_these_energies": {"favours_the_defect": "most", "chemical_potentials_from_elements_at_0_K_eV": {"Sr": -10.69, "Y": -14.67}, "in_equilibrium_with": ["the phases into which the crystal would decompose, in its place", "F₂ gas at 1000 K and 1 bar", "solid YF₃ from the Materials Project", "solid Sr₄Y₃F₁₇ (structure by analogy)"]}, "opposite_growth": {"chemical_potentials_from_elements_at_0_K_eV": {"Sr": -0.91, "Y": 0.0}, "in_equilibrium_with": ["the phases into which the crystal would decompose, in its place", "elemental Y", "solid YF₃ from the Materials Project", "solid Sr₄Y₃F₁₇ (structure by analogy)"], "adds_to_formation_energy_eV": 4.89}}, "structure": {"cell": {"a": 4.289, "b": 15.66, "c": 5.673, "beta": 93.2}, "sites": [["Sr", "4e", 0, 0.1766, 0.25], ["Y", "4e", 0, 0.4239, 0.25], ["F", "4e", 0, 0.8757, 0.25], ["F", "8f", 0.0081, 0.3106, 0.0007], ["F", "8f", 0.2354, 0.4617, 0.6028]], "relaxed_in": "r²SCAN", "starting_structure": "a calculated one, made by putting other elements into a structure from the Materials Project or the Crystallography Open Database and relaxing it with the learned potential PET-OMat"}, "ground_state": {"method": "r²SCAN", "program": "our DFT code", "energy_above_hull_meV_per_atom": 16, "magnetic_order": "none"}, "notes_on_the_results": {"notes": ["Aligned by the mean electrostatic potential, HSE06's valence-band top lies 1.06 eV below r²SCAN's, and its conduction-band bottom 0.38 eV above r²SCAN's, whose gap is 8.04 eV with the supercell's settings. Unless it is said below, a deep level stays put while those edges move, so its depth changes by that edge's shift.", "At a charge of −1, it has 8 F at 2.40 to 2.45 Å, where Y had 8 F at 2.24 to 2.27 Å. At a charge of +1, with two unpaired electrons and 92% of the atoms' spin on five F, it has 8 F at 2.36 to 2.63 Å, where Y had 8 F at 2.24 to 2.27 Å, and one F atom has moved 1.5 Å off its site.", "These energies put the crystal 16 meV per atom above its competing phases of other formulas, which is within the functional's error, so it is taken as level with them, which narrows the chemical potentials' range or fixes them.", "The following capture's numbers are only for information, and aren't settled, since the energy of one of its two charges isn't. At a charge of 0 the defect can capture an electron from the conduction-band bottom, which frees 8.51 eV. The atoms then move, by 7.7 amu^½ Å in mass-weighted distance, and give 2.94 eV to phonons, so the emission peaks at 5.58 eV. Of that relaxation, 0.70 eV is the correction for the cell's size, mostly for the ions' polarisation beyond it. The motion and its forces are only those within the cell. By the forces that set off that motion, the phonons' mean energy is 31 meV, and so the Huang–Rhys factor is 94. That makes the band 0.71 eV wide at half its height in the cold, and 0.97 eV at 300 K. The two states' parabolas cross 2.6 eV up, which is the classical barrier to capture without light. Any error in HSE06's gap passes into these energies. This capture is at the level (0/−1), 0.97 eV above the valence-band top and 8.51 eV below the conduction-band bottom. That isn't among the levels above, since the state at a charge of 0 misses being stable by 0.12 eV where it comes nearest. In that state, with one unpaired electron and 77% of the atoms' spin on two F, it has 8 F at 2.37 to 2.45 Å, where Y had 8 F at 2.24 to 2.27 Å, and one F atom has moved 1.2 Å off its site.", "At a charge of +1, but for the move of the valence-band top to HSE06's, holes are bound hardly more deeply than in the perfect crystal, if at all, and may lie on the host. So that charge isn't counted. Whether a charge more positive than −1 is stable isn't known, since that turns on an energy that this method can't give.", "These numbers aren't settled, and are only for information. With the Fermi level at the valence-band top, the formation energy came out at 1.57 eV at a charge of +1 and 2.78 eV at 0. Counted from the valence-band top, the runs put the level (+1/−1) at 1.09 eV.", "F₂ is taken as no richer than at 1000 K and 1 bar, and all else is at 0 K. With the Fermi level less than 5.74 eV below the conduction-band bottom its energy is below zero, so it would form until it had pushed the Fermi level back."], "on_the_method": {"known_error": "This sort of defect wasn't checked systematically, but donors' levels deeper than 0.1 eV were 0.4 eV from measured ones on average, and anion vacancies' 0.6 eV; formation energies were 0.5 eV off for Schottky and Frenkel pairs, nearly all in halides, and a like calculation of neutral oxygen vacancies was 0.8 eV off."}}, "run_times": {"this_property": ["Our DFT code, r²SCAN single point (14 atoms, 48 k-points): 7 s on 4 vCPUs (AMD EPYC).", "Our DFT code, HSE06 single point with band energies (14 atoms, 36 k-points, bands at 3 k-points): 39 s on 16 vCPUs (AMD EPYC).", "Our DFT code, r²SCAN single point with band energies (14 atoms, 108 k-points, bands at 4 k-points): 11 s on 4 vCPUs (AMD EPYC).", "Our DFT code, r²SCAN DFPT Γ-point phonons, permittivity and Born charges with their ground state (14 atoms, 48 k-points, further k-points of its own for the field's response): 29 s on 16 vCPUs (AMD EPYC).", "pydefect, finite-size charge corrections, 13 runs: 2 to 3 s each on 4 vCPUs, summing to 27 s.", "Its runs, timed or not, include those on the perfect crystal, and any on an element, but not those behind its hull of competing phases."]}}